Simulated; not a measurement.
{"formula": "CuAl3", "space_group": "P4_2/n", "property": "orbital make-up of the electronic states", "method": {"name": "r²SCAN, with Löwdin's projections of the states", "program": "our DFT code", "known_error": "In our tests on 61 crystals, our DFT code and VASP agreed within 0.05 eV on a centre and 1 point on a share nine times in ten, but another choice of orbitals often changes a share by 10 to 60% of itself, and typically moves a centre by 0.1 eV, or by 0.3 for an early metal's d and 0.7 for a metal's p."}, "notes": ["Our DFT code projects the states on free atoms' orbitals, made orthogonal by Löwdin's method, and our own script averages over energy, so counts and shares are approximate.", "A shell's centre is the mean energy of the middle 80% of its filled states, over all its element's atoms, and its marks are the means around their 10% and 90% points. Its count includes its share of the bonds, so a formally empty shell has one too.", "Energies are from the Fermi level, and states are counted down to −12 eV, or −17 for Al 3p. A shell may have gaps between its marks, so its centre is a mean and needn't be a level. Weight in a distant band can pull a mark far out, and the centre too.", "Densities of states are of both spins, and are converged to about 5%, except beside narrow peaks and in dips. Those at the Fermi level are averaged over about 0.1 eV, so beside a steep edge they take in its tail.", "The rest of the states lies in shells that aren't named, such as most elements' outer s, or in no orbital, as between the atoms. Most metals' empty p shells aren't projected on, so their neighbours' counts and shares take in part of that weight."], "structure": {"origin_choice": 2, "cell": {"a": 9.894, "c": 4.872}, "sites": [["Cu", "8g", 0.043, 0.2039, 0.0211], ["Al", "8g", 0.0287, 0.5795, 0.7454], ["Al", "8g", 0.1099, 0.2178, 0.5306], ["Al", "8g", 0.1433, 0.6678, 0.2314]], "relaxed_in": "r²SCAN", "starting_structure": "a calculated one from the Alexandria database"}, "values": {"filled_shells": {"Cu 3d": {"electrons_per_atom": 9.7, "centre_eV": -4.57, "lower_mark_eV": -5.4, "upper_mark_eV": -3.5}, "Al 3p": {"electrons_per_atom": 2.2, "centre_eV": -4.43, "lower_mark_eV": -8.8, "upper_mark_eV": -0.9}}, "states_at_the_fermi_level_per_eV_per_atom": 0.31, "mean_states_per_eV_per_atom_in_ranges_from_the_fermi_level": {"−1.5 to 0 eV": 0.31, "−0.3 to 0 eV": 0.29, "0 to 0.3 eV": 0.29, "0 to 1.5 eV": 0.34}, "shares_at_the_fermi_level_percent": {"Al 3p": 58, "Cu 3d": 6, "the rest": 36}, "states_at_the_fermi_level_per_eV_per_atom_of_its_element": {"Cu 3d": 0.075, "Al 3p": 0.24}}, "ground_state": {"method": "r²SCAN", "program": "our DFT code", "energy_above_hull_meV_per_atom": 65, "magnetic_order": "none"}, "notes_on_the_results": {"notes": ["Within 1.5 eV of the Fermi level the density of states, per eV and atom and averaged over about 0.1 eV, is highest (0.38) at +0.80 eV. Within 1.5 eV of the Fermi level it is lowest (0.27) at −1.45 eV."]}, "run_times": {"this_property": ["Our DFT code, r²SCAN single point with density of states (32 atoms, 112 k-points, 686-point k-mesh for the density of states): 33 s on 16 vCPUs (AMD EPYC)."]}}